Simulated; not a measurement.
{"formula": "Cu2(PO4)F", "space_group": "C2/c", "property": "Bader charges", "method": {"name": "r²SCAN, with Bader's analysis of the density", "program": "our DFT code", "known_error": "In our tests on over 100 crystals, our DFT code's and VASP's mean charges of an element differed by 0.01 e in the median, and by about 0.3 e at most, in perchlorates, where our DFT code's match a calculation with all the electrons."}, "notes": ["A Bader charge is not an oxidation state: in a salt it's usually smaller, and in an alloy it also counts how the atoms share the space.", "Our own script averages the atoms' charges, and gives any maximum of the density on a bond between two like atoms of a non-metal or metalloid to those atoms.", "The remaining notes are on the crystal's structure and ground state.", "r²SCAN can choose the wrong magnetic order, or give one to a crystal that really has none."], "caution": "The crystal's structure or ground state is in some doubt; see the notes after the results.", "structure": {"cell": {"a": 12.71, "b": 6.179, "c": 10.051, "beta": 119.2}, "sites": [["Cu", "8f", 0.0618, 0.2422, 0.0026], ["Cu", "8f", 0.1524, 0.3832, 0.3489], ["P", "8f", 0.1717, 0.1082, 0.8013], ["O", "8f", 0.0769, 0.0738, 0.6349], ["O", "8f", 0.137, 0.3046, 0.8679], ["O", "8f", 0.1824, 0.0853, 0.402], ["O", "8f", 0.2041, 0.3466, 0.1889], ["F", "8f", 0.0256, 0.3794, 0.4042]], "relaxed_in": "r²SCAN", "starting_structure": "a measured one from the Crystallography Open Database"}, "values": {"mean_charges_e": {"Cu": 1.34, "P": 3.88, "O": -1.46, "F": -0.74}, "mean_basin_volumes_Å3": {"Cu": 9.5, "P": 2.7, "O": 13.1, "F": 12.0}}, "ground_state": {"method": "r²SCAN", "program": "our DFT code", "energy_above_hull_meV_per_atom": 0, "magnetic_order": "antiferromagnetic"}, "notes_on_the_results": {"notes": ["The remaining notes are on the crystal's structure and ground state.", "Without a U, the gap in r²SCAN of a compound with moments on an open d shell can be several times too narrow."]}, "run_times": {"this_property": ["Our DFT code, r²SCAN single point with Bader charges (64 atoms, 72 k-points, spin-polarised): 4.6 min on 16 vCPUs (AMD EPYC)."]}}